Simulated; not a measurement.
{"formula": "C13H7F4N", "space_group": "P2_1", "property": "electric field gradients and quadrupole couplings", "method": {"name": "r²SCAN+rVV10", "program": "dft", "known_error": "In our tests on 74 crystals, 83 quadrupole couplings of various elements lay typically 10% from the measured ones, and within 25% four times in five, though small ones can be far off."}, "notes": ["The gradients are for atoms at rest. Vzz is the tensor's principal value of largest size. A coupling is the size of eQVzz/h, for the isotope's tabulated quadrupole moment Q (Stone, IAEA, INDC(NDS)-0833, 2021). A site's number counts its element's sites in the structure's order.", "Our tests had no ²H, and no ¹⁴N in a molecule. Where water or a CH₃, NH₃ or NH₄ group turns, a measured coupling is an average, and can be far smaller.", "The remaining notes are on the crystal's structure and ground state.", "In a crystal of molecules, the gap in r²SCAN+rVV10 was typically 35 to 45% narrower than by G₀W₀ in our tests."], "caution": "Some of these results are doubtful; see the notes after them.", "values": {"sites": {"C1": {"Vzz_1e21_V_per_m2": 3.03, "asymmetry": 0.21}, "C2": {"Vzz_1e21_V_per_m2": -4.11, "asymmetry": 0.98}, "C3": {"Vzz_1e21_V_per_m2": 2.84, "asymmetry": 0.29}, "C4": {"Vzz_1e21_V_per_m2": 1.45, "asymmetry": 0.04}, "C5": {"Vzz_1e21_V_per_m2": 2.71, "asymmetry": 0.29}, "C6": {"Vzz_1e21_V_per_m2": -1.74, "asymmetry": 0.59}, "C7": {"Vzz_1e21_V_per_m2": 1.92, "asymmetry": 0.4}, "C8": {"Vzz_1e21_V_per_m2": -4.23, "asymmetry": 0.9}, "C9": {"Vzz_1e21_V_per_m2": 3.3, "asymmetry": 0.16}, "C10": {"Vzz_1e21_V_per_m2": 4.15, "asymmetry": 0.85}, "C11": {"Vzz_1e21_V_per_m2": 2.71, "asymmetry": 0.16}, "C12": {"Vzz_1e21_V_per_m2": 4.34, "asymmetry": 0.8}, "C13": {"Vzz_1e21_V_per_m2": 1.96, "asymmetry": 0.21}, "H1": {"Vzz_1e21_V_per_m2": 2.75, "asymmetry": 0.07, "isotope": "2H", "quadrupole_coupling_size_MHz": 0.19, "highest_NQR_line_MHz": 0.146}, "H2": {"Vzz_1e21_V_per_m2": 2.86, "asymmetry": 0.04, "isotope": "2H", "quadrupole_coupling_size_MHz": 0.198, "highest_NQR_line_MHz": 0.15}, "H3": {"Vzz_1e21_V_per_m2": 2.91, "asymmetry": 0.08, "isotope": "2H", "quadrupole_coupling_size_MHz": 0.201, "highest_NQR_line_MHz": 0.155}, "H4": {"Vzz_1e21_V_per_m2": 2.89, "asymmetry": 0.06, "isotope": "2H", "quadrupole_coupling_size_MHz": 0.2, "highest_NQR_line_MHz": 0.153}, "H5": {"Vzz_1e21_V_per_m2": 2.61, "asymmetry": 0.07, "isotope": "2H", "quadrupole_coupling_size_MHz": 0.181, "highest_NQR_line_MHz": 0.139}, "H6": {"Vzz_1e21_V_per_m2": 2.87, "asymmetry": 0.07, "isotope": "2H", "quadrupole_coupling_size_MHz": 0.198, "highest_NQR_line_MHz": 0.152}, "H7": {"Vzz_1e21_V_per_m2": 2.89, "asymmetry": 0.07, "isotope": "2H", "quadrupole_coupling_size_MHz": 0.2, "highest_NQR_line_MHz": 0.153}, "N": {"Vzz_1e21_V_per_m2": -9.3, "asymmetry": 0.16, "Vzz_axis": "at 53° to its shortest bond (to C)", "isotope": "14N", "quadrupole_coupling_size_MHz": 4.6, "highest_NQR_line_MHz": 3.63}, "F1": {"Vzz_1e21_V_per_m2": 27.5, "asymmetry": 0.19}, "F2": {"Vzz_1e21_V_per_m2": 27.3, "asymmetry": 0.17}, "F3": {"Vzz_1e21_V_per_m2": 28.0, "asymmetry": 0.16}, "F4": {"Vzz_1e21_V_per_m2": 27.8, "asymmetry": 0.15}}}, "structure": {"cell": {"a": 10.88, "b": 3.61, "c": 12.903, "beta": 98.45}, "sites": [["C", "2a", 0.122, 0.0098, 0.131], ["C", "2a", 0.1317, 0.504, 0.646], ["C", "2a", 0.1412, 0.9396, 0.0292], ["C", "2a", 0.1551, 0.4248, 0.546], ["C", "2a", 0.2154, 0.9374, 0.2147], ["C", "2a", 0.2216, 0.6499, 0.724], ["C", "2a", 0.2531, 0.7854, 0.0076], ["C", "2a", 0.2732, 0.5, 0.5237], ["C", "2a", 0.274, 0.6865, 0.9024], ["C", "2a", 0.3268, 0.7946, 0.1939], ["C", "2a", 0.3384, 0.7262, 0.6957], ["C", "2a", 0.3454, 0.717, 0.0923], ["C", "2a", 0.3654, 0.6535, 0.596], ["H", "2a", 0.0341, 0.1204, 0.1472], ["H", "2a", 0.0702, 0.0019, 0.9637], ["H", "2a", 0.0849, 0.3027, 0.488], ["H", "2a", 0.2031, 0.9909, 0.295], ["H", "2a", 0.3646, 0.5658, 0.8951], ["H", "2a", 0.4081, 0.8562, 0.7525], ["H", "2a", 0.456, 0.715, 0.575], ["N", "2a", 0.1901, 0.7299, 0.8225], ["F", "2a", 0.0179, 0.427, 0.6694], ["F", "2a", 0.2985, 0.4178, 0.4271], ["F", "2a", 0.4194, 0.7215, 0.2719], ["F", "2a", 0.4551, 0.568, 0.0777]], "relaxed_in": "r²SCAN+rVV10", "starting_structure": "a measured one from the Crystallography Open Database"}, "ground_state": {"method": "r²SCAN+rVV10", "program": "dft", "energy_above_hull_meV_per_atom": 361, "magnetic_order": "none"}, "notes_on_the_results": {"notes": ["By Löwdin's projections, N's p orbital along the axis of Vzz holds 1.59 electrons, and the two across it 1.14 each on average. These counts move charge from anions to cations, so they compare only between sites with like neighbours, and to about 0.03 electron. In our tests such counts followed large changes of a gradient, but not always those of about 10%.", "Where the asymmetry is near 1, Vzz's sign and axis say little."]}, "run_times": {"this_property": ["r²SCAN+rVV10 single point with electric field gradients (50 atoms, 84 k-points): 16 s on 16 vCPUs (AMD EPYC).", "r²SCAN+rVV10 single point (50 atoms, 84 k-points): 21 s on 16 vCPUs (AMD EPYC).", "Together these used 9.9 vCPU-minutes."]}}